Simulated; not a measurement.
{"formula": "Y3Pd2Au", "space_group": "P2_1/m", "property": "electric field gradients and quadrupole couplings", "method": {"name": "r²SCAN", "program": "our DFT code", "known_error": "These runs use's own PAW data, which differ from the ground state's."}, "notes": ["The gradients are for atoms at rest. Vzz is the tensor's principal value of largest size. A coupling is the size of eQVzz/h, for the isotope's tabulated quadrupole moment Q (Stone, IAEA, INDC(NDS)-0833, 2021). A site's number counts its element's sites in the structure's order.", "Spin–orbit coupling is left out, which can move the gradients at and beside Au. In our tests it moved some heavy elements' by next to nothing, and Bi's in Bi₂Se₃ by over half."], "values": {"sites": {"Y1": {"Vzz_1e21_V_per_m2": 5.2, "asymmetry": 0.51}, "Y2": {"Vzz_1e21_V_per_m2": 0.92, "asymmetry": 0.08}, "Y3": {"Vzz_1e21_V_per_m2": 4.2, "asymmetry": 0.51}, "Pd1": {"Vzz_1e21_V_per_m2": -7.4, "asymmetry": 0.25, "isotope": "105Pd", "quadrupole_coupling_size_MHz": 118, "highest_NQR_line_MHz": 35.0}, "Pd2": {"Vzz_1e21_V_per_m2": -6.59, "asymmetry": 0.25, "isotope": "105Pd", "quadrupole_coupling_size_MHz": 105, "highest_NQR_line_MHz": 31.2}, "Au": {"Vzz_1e21_V_per_m2": -18.3, "asymmetry": 0.68, "Vzz_axis": "along b", "isotope": "197Au", "quadrupole_coupling_size_MHz": 243, "highest_NQR_line_MHz": 130}}}, "structure": {"cell": {"a": 5.585, "b": 4.618, "c": 10.701, "beta": 96.85}, "sites": [["Y", "2e", 0.0928, 0.25, 0.2926], ["Y", "2e", 0.2488, 0.25, 0.9551], ["Y", "2e", 0.3818, 0.25, 0.6192], ["Pd", "2e", 0.5835, 0.25, 0.1977], ["Pd", "2e", 0.8537, 0.25, 0.5258], ["Au", "2e", 0.731, 0.25, 0.8578]], "relaxed_in": "r²SCAN", "starting_structure": "a guess, made by putting other elements into another crystal's structure, and relaxing or resizing it with learned potentials"}, "ground_state": {"method": "r²SCAN", "program": "our DFT code", "energy_above_hull_meV_per_atom": 0, "magnetic_order": "none"}, "notes_on_the_results": {"notes": ["By Löwdin's projections in our DFT code, Au's d orbitals hold 9.57 electrons, and dxy + dx²−y² − (dxz + dyz)/2 − dz² is 0.00, with z along the axis of Vzz. These counts move charge from anions to cations, so they compare only between sites with like neighbours, and to about 0.03 electron. A positive imbalance makes Vzz more positive, but uneven p orbitals, which aren't counted, often outweigh it.", "The gradient at Pd1 and Pd2 is what is left of large parts that cancel. In our repeats of gradients over 0.3 × 10²¹ V/m² that passed our other checks, our DFT code's and VASP's sizes differed by over a quarter at 3 of 36 sites of Pd.", "The gradient at Au is less sure than the known error says. Those of linear gold(I) were 11 to 38% too small, and those of square-planar gold(III) up to 1.9 mm/s off, most of all where the measured one is near zero.", "At Y1, Y2, Y3, Pd1 and Pd2, a coarser mesh of k-points may change the gradient by up to a quarter, or by 0.04 × 10²¹ V/m² where it is small."]}, "run_times": {"this_property": ["Our DFT code, r²SCAN single point with electric field gradients (12 atoms, 720 k-points): 28 s on 16 vCPUs (Intel Xeon).", "Our DFT code, r²SCAN single point with electric field gradients on a coarser k-mesh as a check (12 atoms, 324 k-points): 1.8 min on 4 vCPUs (Intel Xeon).", "Our DFT code, r²SCAN single point (12 atoms, 324 k-points): 23 s on 16 vCPUs (AMD EPYC).", "Together these used 21 vCPU-minutes."]}}